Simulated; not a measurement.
{"formula": "Cs2NaMg2H7", "space_group": "I4/mmm", "property": "spin–orbit splittings at the band edges", "method": {"name": "r²SCAN with spin–orbit coupling", "program": "dft", "known_error": "In our tests on 11 semiconductors with no atom heavier than tellurium, r²SCAN's split-off energies were typically 5% under the measured ones (in Carrier and Wei, arXiv:cond-mat/0403409), while its gaps are usually too narrow, and its spin splittings have had only one test against measurement (Sakano et al., arXiv:1205.3005)."}, "notes": ["The bands, and so the gap, were made self-consistent with spin–orbit coupling, with no atom moved.", "The crystal has an inversion, which with time reversal keeps every level twofold, so no band's spins are split.", "Coordinates of k are in the reciprocal axes of the conventional cell.", "The remaining notes are on the crystal's structure and ground state.", "The gap in r²SCAN+rVV10 is typically 20 to 30% too narrow, by our tests."], "values": {"r²SCAN_gap_without_the_coupling_eV": 3.57, "r²SCAN_gap_with_the_coupling_eV": 3.57, "valence_top_at": "near k = (0.46, 0, 0)", "conduction_bottom_at": "near k = (0.33, 0.33, 0)", "valence_spin_splitting_meV": 0, "valence_spin_splitting_coefficient_α_eV_Å": 0, "conduction_spin_splitting_meV": 0, "conduction_spin_splitting_coefficient_α_eV_Å": 0}, "structure": {"cell": {"a": 4.084, "c": 22.3}, "sites": [["Cs", "4e", 0, 0, 0.1838], ["Na", "2a", 0, 0, 0], ["Mg", "4e", 0, 0, 0.4169], ["H", "2b", 0, 0, 0.5], ["H", "4e", 0, 0, 0.3299], ["H", "8g", 0, 0.5, 0.0824]], "relaxed_in": "r²SCAN+rVV10", "starting_structure": "a calculated one from the Alexandria database"}, "ground_state": {"method": "r²SCAN+rVV10", "program": "dft", "energy_above_hull_meV_per_atom": 39, "magnetic_order": "none"}, "notes_on_the_results": {"notes": ["Without the coupling, neither edge is a threefold level that lies clear of the other bands, so no split-off energy is given."]}, "run_times": {"this_property": ["r²SCAN single point, 2 runs (12 atoms): 7 s (49 k-points) and 8 s (243 k-points) on 4 vCPUs (Intel Xeon).", "r²SCAN single point with band energies, 3 runs (12 atoms, 49 k-points): from 8 s (bands at 24 k-points) to 12 s (bands at 53 k-points) on 4 vCPUs (Intel Xeon), summing to 29 s.", "r²SCAN+SOC single point with band energies (12 atoms, 49 k-points, with a search for the band edges over many further k-points): 8 s on 16 vCPUs (Intel Xeon).", "Together these used 5.1 vCPU-minutes."]}}